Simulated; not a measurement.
{"formula": "Cu2HgSnSe3S", "space_group": "Cm", "property": "Seebeck coefficient against doping and temperature", "of": {"carriers": "electrons"}, "method": {"name": "Boltzmann equation at a constant relaxation time, on r²SCAN's bands with spin–orbit coupling", "program": "The DFT code and BoltzTraP2 26.3.1", "known_error": "In our tests on six undoped semimetals at 300 K, it had the wrong sign in four, and missed the measured coefficients by 9 to 177 μV/K. In later tests with the DFT code on ScAs and WSi₂, whose bands overlap by over 1 eV, it had the right signs, and missed their small coefficients by up to 7 μV/K. In our tests on 18 doped crystals with gaps under 1 eV in r²SCAN, it missed 76 measured coefficients by 24 μV/K in the median, and nine in ten by under 100."}, "notes": ["BoltzTraP2 interpolated the bands from 499 k-points that symmetry leaves distinct, and misses further points near the edges by about 2 meV.", "The undoped values hang on the gap, and the coefficient above all on the assumption that electrons and holes have the same relaxation time.", "Each mass is that of one parabolic band with as many electrons and the same conductivity or Seebeck coefficient. Those are of the electrons alone, and count the undoped crystal's own among them.", "The values without an axis are for grains of all orientations side by side. In so low a symmetry the axes are the conductivity's principal ones, which are found anew at each doping and temperature.", "While one sign of carrier conducts, the coefficient depends on how the relaxation time changes with energy, and not on its length. The second set of values has scattering in proportion to the density of states, which in doped crystals missed measurements by more, nearly always falling short, and sometimes had the wrong sign.", "Doping only moves the Fermi level in the static crystal's bands, which is crude at 10²¹ per cm³. Phonon drag and polarons are left out, and whether the crystal can be so doped or so heated isn't calculated.", "The remaining notes are on the crystal's structure and ground state.", "r²SCAN puts Cu's and Ag's filled d levels too high, so such a compound's gap is typically 0.6 to 1.1 eV too narrow, and can close."], "caution": "Some of these results are doubtful; see the notes after them.", "values": {"net_doping_per_cm3": [1e+18, 1e+19, 1e+20, 1e+21], "seebeck_coefficient_microvolt_per_K": {"300 K": [-68, -72, -54, null], "600 K": [-57, -88, -99, null], "900 K": [-66, -83, -128, null]}, "seebeck_coefficient_with_scattering_by_density_of_states_microvolt_per_K": {"300 K": [-71, -24, 1, null], "600 K": [-52, -37, 7, null], "900 K": [-40, -35, -4, null]}, "seebeck_coefficient_by_axis_microvolt_per_K": {"best conducting": {"300 K": [-54, -70, -50, null], "600 K": [-49, -82, -93, null], "900 K": [-57, -75, -122, null]}, "second": {"300 K": [-76, -74, -55, null], "600 K": [-61, -90, -102, null], "900 K": [-72, -88, -132, null]}, "third": {"300 K": [-78, -73, -56, null], "600 K": [-63, -93, -101, null], "900 K": [-69, -86, -130, null]}}, "conductivity_over_relaxation_time_1e18_per_ohm_m_s": {"300 K": [0.81, 1.9, 11, null], "600 K": [2.3, 2.7, 10, null], "900 K": [4.7, 5.0, 10, null]}, "conductivity_over_relaxation_time_by_axis_1e18_per_ohm_m_s": {"best conducting": {"300 K": [0.96, 2.1, 11, null], "600 K": [2.5, 3.0, 11, null], "900 K": [5.0, 5.2, 10, null]}, "second": {"300 K": [0.74, 1.7, 11, null], "600 K": [2.2, 2.6, 10, null], "900 K": [4.6, 4.8, 10, null]}, "third": {"300 K": [0.73, 1.7, 11, null], "600 K": [2.1, 2.5, 10, null], "900 K": [4.5, 4.8, 10, null]}}, "undoped_seebeck_coefficient_microvolt_per_K": {"300 K": -57, "600 K": -53, "900 K": -64}, "undoped_seebeck_coefficient_with_scattering_by_density_of_states_microvolt_per_K": {"300 K": -77, "600 K": -54, "900 K": -41}, "undoped_seebeck_coefficient_by_axis_microvolt_per_K": {"best conducting": {"300 K": -39, "600 K": -44, "900 K": -55}, "second": {"300 K": -68, "600 K": -57, "900 K": -71}, "third": {"300 K": -69, "600 K": -58, "900 K": -67}}, "undoped_conductivity_over_relaxation_time_1e18_per_ohm_m_s": {"300 K": 0.76, "600 K": 2.2, "900 K": 4.7}, "undoped_conductivity_over_relaxation_time_by_axis_1e18_per_ohm_m_s": {"best conducting": {"300 K": 0.9, "600 K": 2.5, "900 K": 4.9}, "second": {"300 K": 0.69, "600 K": 2.1, "900 K": 4.5}, "third": {"300 K": 0.68, "600 K": 2.1, "900 K": 4.5}}, "undoped_carriers_of_each_sign_per_cm3": {"300 K": 3e+18, "600 K": 1.2e+19, "900 K": 3.2e+19}, "fermi_level_above_the_conduction_band_bottom_eV": {"300 K": [0.06, 0.13, 0.35, null], "600 K": [0.11, 0.14, 0.33, null], "900 K": [0.16, 0.17, 0.3, null]}, "conductivity_mass_in_electron_masses": {"300 K": [0.13, 0.15, 0.26, null], "600 K": [0.18, 0.19, 0.27, null], "900 K": [0.24, 0.24, 0.29, null]}, "seebeck_mass_in_electron_masses": {"300 K": [0.11, 0.12, 0.39, null], "600 K": [0.16, 0.17, 0.38, null], "900 K": [0.27, 0.28, 0.4, null]}, "highest_power_factor_over_relaxation_time_1e10_W_per_m_K2_s": {"300 K": 3.3, "600 K": 12, "900 K": 22}, "doping_at_that_power_factor_per_cm3": {"300 K": 2e+20, "600 K": 2e+20, "900 K": 3e+20}, "seebeck_coefficient_at_that_power_factor_microvolt_per_K": {"300 K": -45, "600 K": -74, "900 K": -96}, "with_a_coefficient_of_at_least_100_microvolt_per_K": {"highest_power_factor_over_relaxation_time_1e10_W_per_m_K2_s": {"600 K": 9.8, "900 K": 22}, "doping_at_that_power_factor_per_cm3": {"600 K": 9e+19, "900 K": 3e+20}, "seebeck_coefficient_at_that_power_factor_microvolt_per_K": {"600 K": -100, "900 K": -101}}, "gap_of_these_bands_eV": 0.0}, "structure": {"cell": {"a": 8.185, "b": 8.199, "c": 6.979, "beta": 125.59}, "sites": [["Cu", "4b", 0, 0.2354, 0], ["Hg", "2a", 0.4898, 0, 0.4815], ["Sn", "2a", 0.9987, 0, 0.4839], ["Se", "2a", 0.611, 0, 0.1987], ["Se", "4b", 0.1371, 0.2431, 0.7715], ["S", "2a", 0.0982, 0, 0.2107]], "relaxed_in": "r²SCAN", "starting_structure": "a calculated one from the Open Quantum Materials Database"}, "ground_state": {"method": "r²SCAN", "program": "dft", "energy_above_hull_meV_per_atom": 11, "magnetic_order": "none"}, "notes_on_the_results": {"notes": ["The undoped crystal's own electrons and holes change the coefficient by 10 μV/K or more up to 10¹⁸ per cm³ at 300 K, up to 10¹⁹ at 600 K and up to 10²⁰ at 900 K, and the second set's often at heavier doping and lower temperature too. Those values hang on the gap, and on giving electrons and holes the same relaxation time. r²SCAN can close a real gap. HSE06 gives these bands a gap of 0.40 eV.", "The bands have next to no gap or overlap, against a gap or overlap of under 0.05 eV without spin–orbit coupling. A narrow gap or an overlap can change much with the method, and these results with it.", "Within 0.3 eV of their bottom, the conduction bands have minima at Γ (one valley), at the zone-boundary point k = (1, 0, −0.5) (one valley, 0.26 eV higher) and at the zone-boundary point k = (0, 1, 0) (one valley, 0.28 eV higher). Here k is in the reciprocal axes of the conventional cell. Valleys with a barrier of under 15 meV between them count as one.", "If the real crystal has a gap, even HSE06 may leave it too narrow or closed, since the structure was relaxed without one, which can move the bonds that set it.", "A null Seebeck coefficient at one doping is where the Fermi level would lie over 0.5 eV beyond the gap, which wasn't calculated.", "The highest power factor is sought among the dopings of 10¹⁷ to 10²¹ per cm³ that give the coefficient the carriers' own sign, and leave the Fermi level within 0.5 eV of the gap. At 300, 600 and 900 K its coefficient is under 100 μV/K in size, so the carriers' own conduction of heat would leave a poor thermoelectric."]}, "run_times": {"this_property": ["r²SCAN+SOC single point with band energies, 4 runs (8 atoms, 245 k-points): from 52 s (bands at 63 k-points) to 2.0 min (bands at 230 k-points) on 16 vCPUs (AMD EPYC), summing to 5.3 min.", "BoltzTraP2, band interpolation and Boltzmann transport (8 atoms, 10 bands, 499 irreducible k-points): 26 s on 4 vCPUs (AMD EPYC).", "BoltzTraP2, band interpolation and search for valleys (8 atoms, 10 bands, 499 irreducible k-points): 21 s on 4 vCPUs (Intel Xeon).", "Together these used 87 vCPU-minutes."]}}